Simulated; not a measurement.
{"formula": "KCoRhF6", "space_group": "P312", "property": "orbital make-up of the electronic states", "method": {"name": "r²SCAN+U (U = 2.3 eV on Co), with Löwdin's projections of the states", "program": "our DFT code", "known_error": "In our tests on eleven compounds of Cr to Ni, VASP's U, which acts on other orbitals than our DFT code's, gave the d states 1 to 9 points more of the valence edge, in one made the lowest empty state another band's, and moved the d states' centre up by up to 0.4 eV and the anion's p down by up to 0.6 in the five where those were compared, while another choice of orbitals often changes a share by 10 to 60% of itself."}, "notes": ["Our DFT code projects the states on free atoms' orbitals, made orthogonal by Löwdin's method, and our own script averages over energy, so counts and shares are approximate.", "A shell's centre is the mean energy of the middle 80% of its filled states, over all its element's atoms, and its marks are the means around their 10% and 90% points. Its count includes its share of the bonds, so a formally empty shell has one too.", "What a shell has below the lowest energy that is counted, as in the 2s bands of N, O and F, is left out, so its count can be short.", "Energies are from the valence-band top, and states are counted down to −12 eV, or −17 for K 3p. A shell may have gaps between its marks, so its centre is a mean and needn't be a level. Weight in a distant band can pull a mark far out, and the centre too.", "The U lowers the filled states of the shell that it acts on and raises the empty ones, so these figures depend on its size.", "The shares of the highest filled and the lowest empty state are means over any states that are degenerate with them. Those within 0.3 eV can differ, since a flatter band nearby can outweigh that state.", "The rest of the states lies in shells that aren't named, such as most elements' outer s, or in no orbital, as between the atoms. Most metals' empty p shells aren't projected on, so their neighbours' counts and shares take in part of that weight.", "The remaining notes are on the crystal's structure and ground state.", "In our tests on five chlorides and bromides, the gap in r²SCAN with a U was up to 1.5 eV too narrow. We have tested no fluoride, whose gap may be several eV too narrow.", "r²SCAN+U can choose the wrong magnetic order, or give one to a crystal that really has none."], "caution": "The crystal's structure or ground state is in some doubt; see the notes after the results.", "values": {"filled_shells": {"K 3p": {"electrons_per_atom": 6.0, "centre_eV": -11.41, "lower_mark_eV": -11.5, "upper_mark_eV": -11.3}, "Co 3d": {"electrons_per_atom": 7.1, "centre_eV": -2.52, "lower_mark_eV": -5.7, "upper_mark_eV": -0.6}, "Rh 4d": {"electrons_per_atom": 7.1, "centre_eV": -1.75, "lower_mark_eV": -6.0, "upper_mark_eV": 0.0}, "F 2p": {"electrons_per_atom": 5.6, "centre_eV": -4.32, "lower_mark_eV": -5.9, "upper_mark_eV": -2.4}}, "shares_within_0.3_eV_of_the_valence_band_top_percent": {"Rh 4d": 72, "F 2p": 24, "Co 3d": 3, "the rest": 1}, "shares_within_0.3_eV_of_the_conduction_band_bottom_percent": {"Rh 4d": 66, "F 2p": 28, "Co 3d": 1, "the rest": 5}, "shares_of_the_highest_filled_state_percent": {"Rh 4d": 67, "F 2p": 22, "Co 3d": 11, "the rest": 1}, "shares_of_the_lowest_empty_state_percent": {"Rh 4d": 65, "F 2p": 26, "Co 3d": 4, "the rest": 6}, "other_spins_edge_below_the_valence_band_top_eV": 0.03, "other_spins_edge_above_the_conduction_band_bottom_eV": 0.02, "top_and_bottom_have_opposite_spins": false}, "structure": {"cell": {"a": 5.34, "c": 5.746}, "sites": [["K", "1a", 0, 0, 0], ["Co", "1d", "1/3", "2/3", 0.5], ["Rh", "1f", "2/3", "1/3", 0.5], ["F", "6l", 0.3637, 0.0094, 0.686]], "relaxed_in": "r²SCAN+U (U = 2.3 eV on Co)", "starting_structure": "a calculated one from the Alexandria database"}, "ground_state": {"method": "r²SCAN+U", "program": "our DFT code", "energy_above_hull_meV_per_atom": 6, "magnetic_order": "ferromagnetic", "kind_of_order_is_decided_in_this_method": false}, "notes_on_the_results": {"notes": ["The highest energy at which K 3p holds most of the states is −11.32 eV, and the next band begins 5.05 eV above that.", "The remaining notes are on the crystal's structure and ground state.", "The magnetic order is undecided, since the lowest states are too close to rank with confidence.", "The electrons with a U may settle in several states, and this is the lowest that a search found in this cell."]}, "run_times": {"this_property": ["Our DFT code, r²SCAN+U single point with density of states (9 atoms, 180 k-points, 1,440-point k-mesh for the density of states, spin-polarised): 46 s on 16 vCPUs (Intel Xeon)."]}}